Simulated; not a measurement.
{"formula": "Bi2CoRuO8", "space_group": "Cmmm", "property": "refractive index and optical absorption", "method": {"name": "r²SCAN+U by independent particles, moved to HSE06's gap, without excitons, local fields, phonons or spin–orbit coupling", "program": "dft", "known_error": "Our tests don't cover a spectrum that fails its checks."}, "notes": ["The remaining notes are on the crystal's structure and ground state.", "The magnetic orders were compared without spin–orbit coupling, which is strong on Ru, and can change which is lowest.", "r²SCAN+U can choose the wrong magnetic order, or give one to a crystal that really has none."], "caution": "Some of these results are doubtful; see the notes after them.", "structure": {"cell": {"a": 6.673, "b": 6.637, "c": 6.667}, "sites": [["Bi", "4k", 0, 0, 0.247], ["Co", "2b", 0.5, 0, 0], ["Ru", "2c", 0.5, 0, 0.5], ["O", "4g", 0.2044, 0, 0], ["O", "4h", 0.2072, 0, 0.5], ["O", "8n", 0, 0.3181, 0.2653]], "relaxed_in": "r²SCAN+U (U = 2.3 eV on Co)", "starting_structure": "a calculated one from the Alexandria database"}, "values": {"refractive_index_at_589_nm": null, "onset_of_direct_absorption_at_1_per_μm_eV": null}, "ground_state": {"method": "r²SCAN+U", "program": "dft", "energy_above_hull_meV_per_atom": 76, "magnetic_order": "antiferromagnetic"}, "notes_on_the_results": {"notes": ["The unshifted direct gap is under 0.15 eV. The dipoles grow as one over that gap, and a shift doesn't shrink them, so the absorption near the edge can be far too high. So none of the figures in these notes is given as a value.", "Optical spectrum by independent particles, in the DFT code with r²SCAN+U, without excitons, local fields, phonons or spin–orbit coupling. Every transition is moved up by 0.86 eV, which makes the least direct gap 0.99 eV, as in HSE06. The band gap in HSE06 is 0.76 eV, and without phonons nothing is absorbed between the two.", "The transition across r²SCAN+U's least direct gap is forbidden or nearly so: its Kane energy 2|p|²/m is under 0.01 eV. The first one at that point whose mean Kane energy is 1 eV or more lies 2.03 eV higher.", "Averaged over polarisations, absorption reaches 1 per μm (10⁴ cm⁻¹) at 1.05 eV, which is 0.29 eV above the band gap of 0.76 eV, and 10 per μm at 1.36 eV. At 589 nm (2.10 eV) it is 38 per μm.", "Some polarisation reaches 1 per μm at 1.01 eV, and at 1.33 eV all of them do, a spread of 0.31 eV. By axis, it is first reached at 1.33 eV along a, 1.13 eV along b and 1.01 eV along c.", "Up to 8 eV, the mean ε₂, smoothed by 0.1 eV, has peaks of 15 at 1.7 eV and 6.8 at 3.8 eV.", "With the ions held, the mean permittivity is 11.81 in the static limit, for a long-wave index of 3.44 and a birefringence of 0.927. At 589 nm the mean refractive index is 2.89 (2.69 along a, 2.62 along b and 3.48 along c), with a birefringence of 0.865. That photon's energy lies above the direct gap, so the index there is the real part of a complex one, and can change fast with the wavelength. The mean index doesn't rise from 656 nm to 486, where it is 3.29 and 2.48, so it has no Abbe number.", "Sunlight (AM1.5G) offers 57.2 mA/cm² above the band gap of 0.76 eV, of which a film 500 nm thick on a mirror, with no reflection at its front, absorbs 45.7 by direct transitions. With only the radiative loss of a perfect absorber with that gap, the film's efficiency would be 19.8%.", "The shift exceeds the gap that it corrects, so the strength of the absorption near the edge is uncertain. In a magnet one shift for all transitions is crude, and those within an ion's own shell, which colour many such crystals, are missing. Its magnetic order, with its orbitals, has less symmetry than the given structure, and so adds to any difference between polarisations. Domains, or warmth, would average that part out. With Bi, spin–orbit coupling could lower the edge by anything from almost nothing to about 1.2 eV, and no value from this spectrum is corrected for that. If p, d or f levels of Bi form a band edge, spin–orbit coupling mixes them, which can brighten a weak or forbidden transition, though not one that parity forbids, and can shrink the spread between polarisations.", "The order of its spins splits polarisations that the given structure makes alike, so the spread of the onsets is unsure, and the birefringence may owe something to that order.", "HSE06 can hold up moments and open a false gap in a compound of a 4d or 5d metal that is really a metal, as many ruthenates and molybdates are.", "The remaining notes are on the crystal's structure and ground state.", "In its magnetic order, a distortion shifts atoms by up to 0.03 Å, which is averaged out in the structure that is given.", "The crystal has moments on Ru, which has no U, and in our tests on such compounds so narrow a gap in r²SCAN+U was typically a seventh of HSE06's."]}, "run_times": {"this_property": ["HSE06 single point with band energies, 3 runs (24 atoms, 30 k-points, spin-polarised): from 57 s to 69 s (both of those: bands at 11 k-points) on 16 vCPUs (AMD EPYC), summing to 3.2 min.", "PBEsol+U single point, 6 runs (24 atoms, 12 k-points, spin-polarised): 12 to 14 s each on 4 vCPUs (AMD EPYC), summing to 78 s.", "PBEsol+U search for the lowest filling of the orbitals (24 atoms, 12 k-points, spin-polarised, light settings): 80 s on 4 vCPUs (AMD EPYC).", "r²SCAN+U single point with independent-particle optics (24 atoms, 120 k-points, 30-point k-mesh for the optics, 198 bands, k·p interpolation between the k-points, spin-polarised): 90 s on 16 vCPUs (AMD EPYC).", "r²SCAN+U single point with independent-particle optics (24 atoms, 120 k-points, 1 k-point for the optics, 48 empty bands, spin-polarised): 51 s on 16 vCPUs (AMD EPYC).", "Together these used 99 vCPU-minutes."]}}